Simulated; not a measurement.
{"formula": "ZrAuIn", "space_group": "F-43m", "property": "surface energy and band edges", "of": {"face": "(1 1 0)", "termination": "ZrAuIn, with ZrAuIn at 2.29 Å beneath it as cut"}, "method": {"name": "r²SCAN on a slab, with HSE06 for the band edges that are marked so", "program": "dft", "known_error": "In our tests on ten faces, ionisation energies were on average 0.4 eV off in HSE06 and 0.8 in r²SCAN, and up to 1.1 and 1.7 too low (MgO), and seven faces' affinities 0.3 and 0.4 eV off on average, and up to 0.9 and 1.2; the surface energy is untested."}, "notes": ["The band edges given are the crystal's own.", "The surface stress is rough: in our test on one face of a metal, it went from 0.8 to 1.9 N/m with the mesh and the thickness.", "The cut breaks 13.5 Zr–In (3.23 Å), 6.8 Au–In (2.80 Å) and 6.8 Zr–Au (2.80 Å) bonds per nm², for the two new faces together.", "The slab is bare and stoichiometric. A learned potential (PET-OMat) chose its cut and starting positions, from which r²SCAN relaxed it, with its middle held. A reconstruction may have been missed.", "The remaining notes are on the crystal's structure and ground state.", "In an intermetallic compound, boride, carbide or silicide of a transition metal, the gap in r²SCAN can be too wide as well as too narrow.", "With spin–orbit coupling a gap in r²SCAN is usually too narrow, so it needn't be nearer the real one than the gap without."], "caution": "Some of these results are doubtful; see the notes after them.", "values": {"surface_energy_J_per_m2": 1.78, "ionisation_energy_eV": 4.58, "electron_affinity_eV": 3.98, "ionisation_energy_hse06_eV": 4.65, "electron_affinity_hse06_eV": 3.97, "work_function_eV": 4.1, "gap_at_face_eV": 0.0, "tensile_surface_stress_averaged_over_directions_N_per_m": 0.4, "outer_atoms_move_out_from_slab_middle_A": {"Zr": -0.05, "Au": -0.06, "In": -0.03}}, "structure": {"cell": {"a": 6.467}, "sites": [["Zr", "4a", 0, 0, 0], ["Au", "4c", 0.25, 0.25, 0.25], ["In", "4b", 0.5, 0.5, 0.5]], "relaxed_in": "r²SCAN", "starting_structure": "a calculated one from the Materials Project", "slab": {"atoms": 30, "thickness_A": 22.9, "surface_cell": {"a": 4.57, "b": 6.47, "gamma": 90.0}}}, "ground_state": {"method": "r²SCAN", "program": "dft", "energy_above_hull_meV_per_atom": 0, "magnetic_order": "none"}, "notes_on_the_results": {"notes": ["The face has states of its own at the Fermi level. Moments or a larger reconstruction could open a gap and lower the energy.", "HSE06 was run on a mesh that is coarse for a slab with no gap, so its band edges are less sure.", "The values leave out spin–orbit coupling, which takes the crystal's gap from 0.60 to 0.48 eV, and can move both band edges."]}, "run_times": {"this_property": ["The learned potential PET-OMat, first guess at the structure, which DFT may not use (3 atoms): 9 s on 4 vCPUs (Intel Xeon).", "The learned potential PET-OMat, screening and relaxations of candidate slabs, 4 runs (at most 128 atoms): from 26 s (1 face) to 2.4 min (8 faces) on 16 vCPUs, summing to 4.0 min.", "r²SCAN single point, 13 runs: from 9 s (3 atoms, 441 k-points) to 98 s (3 atoms, 2,856 k-points) on 4 vCPUs, summing to 12 min.", "r²SCAN single point, 17 runs: from 9 s (24 atoms, 15 k-points, cell with vacuum) to 5.8 min (48 atoms, 42 k-points, cell with vacuum) on 16 vCPUs, summing to 25 min.", "r²SCAN relaxation in a fixed cell, 12 runs (cell with vacuum): from 23 s (21 atoms, 20 k-points, 6 steps) to 4.0 min (66 atoms, 20 k-points, 5 steps) on 16 vCPUs, summing to 16 min.", "HSE06 single point with band energies (3 atoms, 6×6×6 k-mesh, bands at 1 k-point): 16 s on 16 vCPUs (AMD EPYC).", "r²SCAN single point with band energies, 2 runs (3 atoms, bands at 1 k-point): 4 s (6×6×6 k-mesh) and 5 s (7×7×7 k-mesh) on 4 vCPUs (Intel Xeon).", "HSE06 single point, 4 runs (cell with vacuum): from 72 s (24 atoms, 15 k-points) to 8.1 min (48 atoms, 9 k-points) on 16 vCPUs, summing to 13 min.", "Together these used 16 vCPU-hours.", "These runs were for 6 cuts of its faces together."]}}